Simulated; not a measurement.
{"formula": "CsOH", "space_group": "Cmcm", "property": "relaxed structure and ground state", "method": {"name": "B3LYP", "program": "dft", "in_general": "The crystal is relaxed with density functional theory in a plane-wave PAW code, using B3LYP, a hybrid functional that was fitted to molecules, with a fifth of exact exchange, with spin. DFT starts from a learned potential's guess (PET-MAD or PET-OMat) where that lies near the starting structure, and from the starting structure too where the guess goes far. A few collinear magnetic orders are tried wherever a moment survives, and the relaxation keeps the starting symmetry unless such an order lowers it. All this is at 0 K, for perfectly ordered crystals, without zero-point energy, spin–orbit coupling, a Hubbard U or long-range dispersion forces. Here r²SCAN relaxes each crystal first and searches its magnetic orders. B3LYP then relaxes it again on a coarser k-mesh, and its energy is corrected to the usual mesh by the change that r²SCAN shows between the two. In HSE06, where we tested it, that leaves an error of about 2 meV per atom in an insulator, and up to 20 in a metal. Where both functionals give a crystal no moments and a gap of over 0.15 eV, and r²SCAN shows that the coarser mesh displaces its structure, that is corrected in the same way.", "caveats": ["At room temperature it is in Cmcm, with each H in one of two places at random. This is an ordered model of it."]}, "values": {"volume_Å3_per_atom": 30.54, "density_g_per_cm3": 2.72, "formation_energy_eV_per_atom": -1.352, "band_gap_eV": 3.98, "least_direct_gap_eV": 4.05, "magnetic_order": "none"}, "structure": {"cell": {"a": 4.531, "b": 17.835, "c": 4.535}, "sites": [["Cs", "4c", 0, 0.174, 0.25], ["O", "4c", 0, 0.3368, 0.25], ["H", "4c", 0, 0.3906, 0.25]], "relaxed_in": "B3LYP", "starting_structure": "a calculated one from the Materials Project", "before_relaxation": {"space_group": "Cmc2_1", "cell": {"a": 4.322, "b": 11.383, "c": 4.504}, "sites": [["Cs", "4a", 0, 0.1384, 0], ["O", "4a", 0, 0.4083, 0.0287], ["H", "4a", 0, 0.467, 0.8709]]}}, "notes_on_the_results": {"notes": ["Relaxed CsOH: space group Cmcm, 6 atoms in the primitive cell, 30.54 Å³ per atom, 2.72 g/cm³", "The crystal began in space group Cmc2_1 with 6 atoms in the primitive cell, and ended within 0.03 Å of this higher symmetry.", "Neighbours: Cs has 5 O (1 at 2.90 and 4 at 3.21 Å) [CsO₅ square pyramid]. O has 1 H at 0.96 Å and 5 Cs (1 at 2.90 and 4 at 3.21 Å). H has 1 O at 0.96 Å.", "The strongest bonds, judged by their lengths, form layers, and the shortest contact between those is H–H at 4.51 Å.", "Formation energy: −1.352 eV per atom, from bcc Cs (space group Im-3m), O₂ molecules and H₂ molecules.", "Magnetism: no moments.", "r²SCAN had relaxed the crystal to 18.55 Å³ per atom.", "Band gap (B3LYP): 3.98 eV, indirect, from the zone-boundary point k = (0.5, 0.5, 0.5) to Γ. The least direct gap is 4.05 eV, at Γ. On this structure r²SCAN's gap is 2.87 eV, and its least direct gap is 2.94 eV. Here k is in the reciprocal axes of the conventional cell."]}, "run_times": {"this_calculation": ["r²SCAN single point, 4 runs (6 atoms): from 8 s (96 k-points, spin-polarised) to 16 s (216 k-points) on 4 vCPUs (Intel Xeon), summing to 43 s.", "r²SCAN relaxation (6 atoms, 96 k-points, 5 steps): 10 s on 4 vCPUs (Intel Xeon).", "B3LYP relaxation, 2 runs (6 atoms, 36 k-points): 9 s (2 steps) and 35 s (23 steps) on 16 vCPUs (AMD EPYC).", "r²SCAN single point with band energies, 5 runs (6 atoms, 48 k-points): from 7 s (bands at 16 k-points) to 18 s (bands at 83 k-points) on 4 vCPUs (Intel Xeon), summing to 47 s.", "B3LYP single point with band energies (6 atoms, 60 k-points, bands at 2 k-points): 9 s on 16 vCPUs (AMD EPYC).", "Together these used 21 vCPU-minutes."]}}